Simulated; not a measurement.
{"film": "amorphous In–Ga–Zn oxide (In:Ga:Zn = 1:1:4)", "defect": "one H in an oxygen vacancy", "method": "Plane-wave PAW DFT in VASP 6.6.1, with the potentials In_d, Ga_d_GW, Zn, O and H, at 450 eV, in a periodic amorphous cell of about 72 metal atoms, made self-consistent at the one k-point (¼, ¼, ¼). Each run begins with a rough one in PBEsol, which in a charged cell gives a BRMIX warning, as it starts from neutral atoms. Every run is a single point at a structure that r²SCAN relaxed in our DFT code, in a cell that a learned potential had quenched. A defect's structure is a minimum from a search about one site. It needn't be the lowest there, nor its charge the stable one. The cell has one defect for about 100 O, and a uniform background cancels any charge. Its O are matched to the perfect film's by the least movement, which also names any vacant site, and a distance from the defect is from the nearest of that site and its H. r²SCAN and LAK are meta-GGAs, and HSE06 is a screened hybrid. A quadrupole coupling, as NMR sees it, is C_Q = eQV_zz/h, where V_zz is the largest principal value in size of the electric field gradient at the nucleus, with the atoms at rest and no spin. η is that tensor's asymmetry, from 0 to 1, and near 1 the sign of C_Q means little. Q is 2.85783 for ²H, −25.58 for ¹⁷O, 772 for ¹¹⁵In, 107 for ⁷¹Ga and 122 for ⁶⁷Zn, in mb (Pyykkö, Mol. Phys. 116, 1328, 2018), the last good to 8%. The cores are frozen, so their polarisation is left out. The atoms described are any H, any hydroxyl's O, the nearest metal to any H on metal and, where electrons are trapped, the nearby metal or pair of metals whose spheres gain most s electrons in r²SCAN. Beside an H, those must also match the metals that hold the electrons in our DFT code. If that leaves no O or no metal, the most changed one is added, which is that within 4 Å whose 1s level the defect moves most, up or down. In, Ga and Zn count as bonded to O within 2.65, 2.35 and 2.5 Å, and to H within 2.45, 2.2 and 2.25, and H to O within 1.3.", "film's_making": "The film is modelled by 6 cubic, periodic and stoichiometric cells of 156 atoms, with no surface and no hydrogen of their own. A learned potential cooled each from a melt, at 10 K/ps from 1,900 to 700 K, at no pressure. 2 more of this film's cells were dropped for beginning to crystallise. r²SCAN relaxed the cells to zero pressure, though a cube keeps a shear stress of about 1 GPa, and aged them: it put a vacancy (neutral, and +2) or a proton at each O, or a hydride beside each metal atom, relaxed, undid that and relaxed again, and kept any form that was over 0.04 eV lower with no O–O or metal–metal bond. A wider search can still find lower ones. A sputtered or ALD film isn't made so, and its structure may differ.", "known_errors": "Against PySCF's r²SCAN with all electrons in 11 small molecules, the gradients at In, Ga and Zn were on average 10 to 12% too small with the usual potentials, and 2 to 4% with semicore ones, which free the next s and p shells. With either they were about 4% too small at O, and 3% too large at H. In four cells of amorphous InGaZnO₄, semicore potentials raised In's by 10%, Ga's by 9% and Zn's by 4%. No value here is corrected for that. In five defects' cells with the usual potentials, a cutoff of 600 eV or four k-points moved an element's in r²SCAN by under 1% on average. No larger cell was tried, and no second code has repeated a film.", "lab_check": "Against seven measured couplings of Zn, Ga and O in crystalline oxides and hydroxides, r²SCAN's median miss was 20%, which misses our bar of 15%, LAK's 20% and HSE06's 18%. r²SCAN's were 20 to 26% too small at three Ga, 43% at the one Zn, and up to 17% too large at three O. With semicore potentials, which we tried afterwards, its median miss was 18%. We found none at In or H, or in a film.", "series": "Quadrupole couplings: single H atoms in oxygen vacancies in amorphous In–Ga–Zn oxide (In:Ga:Zn = 1:1:4)", "cell": {"name": "cell 4, site 130, from a later search", "atoms_with_no_defect": "In12 Ga12 Zn48 O84", "side_Å": 12.52, "film's_density_g/cm³": 5.7}, "charge": "−1", "hydrogen_is": "H on metal", "metals_about_the_vacant_site_in_the_perfect_film": "InZn2", "atoms_within_4_Å_of_the_defect_or_described_below,_by_their_numbers_in_this_cell,_xyz_in_Å": "the vacant site: -2.30 1.47 1.24; H 155: 0.00 0.00 0.00; In 2: -2.44 0.30 2.10; Zn 37: -0.68 1.22 -0.78; Zn 29: 1.29 0.05 1.12; Zn 42: -2.47 3.00 1.99; O 116: -0.15 -0.12 2.56; O 141: 2.23 -1.53 0.33; O 84: -2.15 0.42 -1.72; O 88: 0.10 -1.41 -2.49; O 113: 2.59 1.27 0.17; O 107: -0.97 3.33 3.18; O 127: 0.11 2.94 -0.66; O 126: -2.53 -1.56 0.98; O 86: -3.93 2.91 3.40; Ga 23: -3.01 -0.86 -0.69; Zn 53: -0.33 1.54 3.66; O 120: -4.49 -0.12 2.86; O 134: -2.97 3.65 -0.98; Zn 27: -1.10 -2.87 0.87; O 145: -2.03 0.83 4.42; O 85: -4.70 -0.18 -0.40; Zn 70: -5.70 0.16 1.29; O 137: -3.16 5.00 1.57; O 96: -0.09 -3.67 -0.53; O 92: 0.34 -2.96 2.35; In 10: -4.17 1.16 4.58; Ga 18: 1.37 -0.62 -3.54; In 9: 3.75 -0.25 -0.84; Ga 22: 0.71 -3.15 -2.12; Ga 17: 2.00 -3.04 1.30; O 97: -2.53 -2.37 -1.74; O 72: 2.73 0.42 2.75; Ga 19: -0.28 -1.66 3.56; Ga 13: -4.06 4.75 -0.06; In 6: 2.11 3.36 -0.27", "about_this_form": ["Its H is bonded as at charge +1, and metals nearby trap the two further electrons. Except in Ga-rich films with no In, such forms nearly always lie over their site's form at +1 in HSE06, even with the Fermi level at the conduction edge."], "nuclei": [{"nucleus": "²H of atom 155", "is": "an H on metal", "neighbours_(and_how_many_O_each_metal_has)": "Zn at 1.60 Å (2 O), Zn at 1.71 Å (4 O); nearest O at 2.57 and 2.73 Å", "C_Q_MHz": {"r²SCAN": 0.075, "LAK": 0.077, "HSE06": 0.077}, "η": {"r²SCAN": 0.3, "LAK": 0.3, "HSE06": 0.31}}, {"nucleus": "¹⁷O of atom 116", "is": "the most changed O within 4 Å", "neighbours_(and_how_many_O_each_metal_has)": "Ga at 1.84 Å (4 O), Zn at 2.00 Å (4 O), Zn at 2.05 Å (4 O), In at 2.37 Å (4 O)", "from_the_defect_Å": 2.57, "in_the_perfect_film": "Ga at 1.87 Å (4 O), Zn at 1.96 Å (4 O), Zn at 2.04 Å (4 O), In at 2.33 Å (6 O)", "moved_from_there_Å": 0.11, "in_the_perfect_film_in_r²SCAN": {"C_Q_MHz": 2.82, "η": 0.96}, "C_Q_MHz": {"r²SCAN": -2.94, "LAK": -2.85, "HSE06": -3.04}, "η": {"r²SCAN": 0.62, "LAK": 0.6, "HSE06": 0.64}}, {"nucleus": "⁶⁷Zn of atom 37", "is": "the nearest metal to an H on metal", "neighbours": "O at 1.90 and 1.92 Å; H at 1.60 Å; nearest metal Zn at 2.98 Å", "from_the_defect_Å": 1.6, "in_the_perfect_film": "O at 1.91, 1.93, 1.96 and 2.23 Å; nearest metal In at 3.00 Å", "moved_from_there_Å": 1.12, "in_the_perfect_film_in_r²SCAN": {"C_Q_MHz": 29.8, "η": 0.14}, "C_Q_MHz": {"r²SCAN": 50.2, "LAK": 51.0, "HSE06": 51.1}, "η": {"r²SCAN": 0.21, "LAK": 0.2, "HSE06": 0.22}}, {"nucleus": "¹¹⁵In of atom 2", "is": "a metal with a share of the trapped electrons", "neighbours": "O at 2.18, 2.22, 2.37 and 2.41 Å; nearest metal Zn at 2.70 Å", "from_the_defect_Å": 1.45, "in_the_perfect_film": "O at 2.07, 2.10, 2.12, 2.21, 2.30 and 2.33 Å; nearest metal Zn at 2.97 Å", "moved_from_there_Å": 0.61, "s_electrons_gained_in_r²SCAN": 0.2, "in_the_perfect_film_in_r²SCAN": {"C_Q_MHz": 87, "η": 0.21}, "C_Q_MHz": {"r²SCAN": -220, "LAK": -233, "HSE06": -233}, "η": {"r²SCAN": 0.45, "LAK": 0.41, "HSE06": 0.43}}], "other_atoms_within_4_Å": {"columns": "the atom (and its neighbours), its distance from the defect in Å, C_Q in MHz in the perfect film in r²SCAN, the same here in r²SCAN, LAK and HSE06, and η here in r²SCAN", "rows": ["Zn 29 (4 O and 1 H, was 4 O) 1.71 22.8 -11.4 -11.7 -11.6 0.96", "Zn 42 (3 O, was 4 O) 1.71 18.5 13.7 14.3 14.2 0.74", "O 141 (InGaZn) 2.72 4.77 4.94 4.72 5.08 0.90", "O 84 (InGaZn) 2.79 4.88 4.18 3.96 4.30 0.43", "O 88 (InGa2) 2.86 4.87 4.86 4.59 5.00 0.60", "O 113 (In2Zn2) 2.89 -2.43 -3.00 -2.87 -3.18 0.28", "O 107 (Zn4) 3.00 -2.14 -1.87 -1.82 -1.97 0.54", "O 127 (In2Zn) 3.01 5.93 4.97 4.47 5.29 0.60", "O 126 (InGaZn2) 3.05 -1.81 -2.13 -2.02 -2.18 0.80", "O 86 (InZn3) 3.07 3.77 3.51 3.30 3.70 0.56", "Ga 23 (4 O) 3.11 23.9 22.3 22.4 23.0 0.19", "Zn 53 (4 O) 3.12 24.3 22.6 22.9 23.1 0.57", "O 120 (In2Zn2) 3.15 -2.05 2.84 2.64 2.95 0.51", "O 134 (InGaZn, was InGaZn2) 3.19 -3.56 3.56 3.38 3.72 0.84", "Zn 27 (4 O) 3.20 -24.4 -24.8 -25.1 -25.7 0.75", "O 145 (In3Zn) 3.25 1.66 2.13 1.98 2.27 0.23", "O 85 (InGaZn) 3.34 4.78 4.70 4.40 4.89 0.42", "Zn 70 (4 O) 3.64 24.8 24.6 25.1 24.7 0.17", "O 137 (Ga2Zn2) 3.65 -3.55 -3.51 -3.30 -3.68 0.81", "O 96 (InGaZn2) 3.71 -3.05 -2.91 -2.79 -2.99 0.91", "O 92 (Ga2Zn2) 3.80 -2.58 -2.59 -2.47 -2.74 0.55", "In 10 (6 O) 3.84 113 99 100 103 0.69", "Ga 18 (4 O) 3.85 13.3 11.8 11.8 12.3 0.60", "In 9 (6 O) 3.85 -241 236 234 250 0.80", "Ga 22 (4 O) 3.86 -15.7 -14.8 -14.8 -15.6 0.42", "Ga 17 (4 O) 3.86 -24.0 -23.3 -23.5 -24.4 0.47", "O 97 (In2GaZn) 3.88 2.68 2.82 2.72 2.95 0.95", "O 72 (GaZn3) 3.90 -2.50 -2.50 -2.33 -2.62 0.69", "Ga 19 (4 O) 3.94 -18.7 -13.9 -13.8 -14.3 0.62", "Ga 13 (4 O) 3.96 18.8 21.0 21.0 21.9 0.75", "In 6 (5 O) 3.97 -235 -245 -243 -260 0.56"]}, "run_times": ["r²SCAN ground state, with core levels and field gradients, in VASP, 2 runs (156 atoms): 424 to 666 s each on 16 vCPUs (AMD EPYC).", "LAK ground state, with core levels and field gradients, in VASP (156 atoms): 592 s on 16 vCPUs (Intel Xeon).", "HSE06 ground state, with core levels and field gradients, in VASP (156 atoms): 3,366 s on 16 vCPUs (AMD EPYC)."]}